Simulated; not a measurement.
{"material": "amorphous SiO₂/largely crystalline HfO₂ with an oxide layer of 75% U and 25% B", "family": "dipole layers between amorphous silica and largely crystalline hafnia", "design": {"dopant": "U", "codopant": "B", "share": 25}, "added_cations_1e14_per_cm2": {"B": 1.81, "U": 5.44}, "method": "Learned potentials made this structure. NEP89 quenched the two films, and PET-MAD relaxed them, and then, with every mass set to 25 u, melted the middle of the stack at 5000 K, held it at 3200 K for 4.5 ps, cooled it to 1400 K in 9 ps and then to 100 K, and relaxed it. r²SCAN at 500 eV (PAW, Γ point, dipole correction) then relaxed it for up to 12 steps, towards 0.12 eV/Å. Atoms tagged 0 stayed where the potentials put them, and those tagged 2 moved as one body. The undoped stacks' and crystalline oxides' values were calculated beforehand in the DFT code, with the same PAW files. A threshold shift is the vacuum step of a blank, which is the same stack with a layer of HfO₂, less this stack's.", "check_against_measurements": "This method missed its check: for six elements, differences between mean shifts were 0.32 V off, where 0.25 was allowed and predicting no change gives 0.44. That supports a large change's direction, and not its size. The other quantities are unchecked. No measured shift was compared for B. No measured shift was compared for U.", "limits": "There is no silicon channel, gate metal or fixed charge, and the layer was put at the interface by hand. The potentials have no explicit long-range electrostatics. PET-MAD's energies favour large dipoles more than r²SCAN's do, so it probably exaggerates differences between layers. The slab's free faces can set its gap. The melt's height is fixed by an assumed volume for each oxide, which the added thickness mostly repeats.", "note": "This is one small glass. Its step scatters from glass to glass by 0.6 to 1.2 V, depending on the layer, so only the mean of many is a prediction. A state's shares are as the DFT code divides it among the atoms, and another division would give other shares.", "zero_of_the_shifts": "The blank only adds HfO₂ to HfO₂, which should shift nothing, yet its vacuum step lies 0.26 ± 0.05 V from that of the stack with no layer, for an unknown cause. So the zero of these shifts is unsure by about that much, and those from the blank were mostly more negative than the measured ones.", "threshold_shift_of_all_cells_V": {"mean": -0.336, "standard_error": 0.064, "cells": 117, "mean_from_the_stack_with_no_layer": -0.076}, "r2SCAN": {"vacuum_step_hafnia_less_silica_eV": -0.73, "slab_gap_eV": 0.71, "highest_filled_state_shares": {"O": 0.95, "Si": 0.0, "Hf": 0.05, "U": 0.0, "B": 0.0}, "lowest_empty_state_shares": {"O": 0.09, "Si": 0.0, "Hf": 0.0, "U": 0.91, "B": 0.0}, "threshold_shift_V": -0.221, "largest_force_left_eV_per_angstrom": 0.247, "dopants": {"B": {"effective_coordination_number": 2.98, "oxygen_bond_angstrom": 1.379, "share_of_its_oxygens_on_Si": 0.0, "share_of_its_oxygens_on_Hf": 0.83}, "U": {"effective_coordination_number": 4.41, "oxygen_bond_angstrom": 2.004, "share_of_its_oxygens_on_Si": 0.39, "share_of_its_oxygens_on_Hf": 0.46}}, "Si_O_Si_bridges": 41, "oxygens_on_one_Si": 14, "O_O_bonds": 0}, "structure_from_the_learned_potentials": {"cell_angstrom": [10.5, 10.5, 30.0], "elements": "O O O O Si O O Si O O O Si O O Si O O Si O O O O O O O O O O Si O Si O Si O O Si O Si O O O O Si O Si O O Si O O Si Si Si O O Si O O O O O Si Si O Si Si O Si Si Si O O O O O O O O O O Hf Hf Hf Hf Hf O Hf O O Hf Hf O O O O O O O O Hf O O O Hf Hf O Hf O O Hf Hf O Hf O O Hf O O O O O O Hf O O Hf Hf Hf O O Hf Hf Hf O Hf O O O O O O O O O O U O U O O U U O O B B O O O O U U O O O O O O O O O O O", "tags": "01000010101100001000110010110110011101110110101010101000111111100011011021212121222121112212122222112212122111122221211112211211211122221111122111111111111111111111111111111", "positions_angstrom": [[1.927, 1.31, 7.659], [7.75, 0.38, 13.845], [3.949, 4.829, 5.888], [0.362, 1.265, 5.538], [1.901, 1.433, 6.026], [4.692, 8.739, 5.404], [5.316, 5.79, 12.989], [2.369, 4.428, 6.018], [10.037, 10.294, 12.041], [0.579, 6.617, 7.462], [0.543, 4.008, 12.078], [7.985, 5.383, 10.638], [9.398, 4.539, 7.239], [5.057, 4.369, 8.089], [8.849, 8.543, 6.084], [2.846, 0.21, 5.512], [1.573, 8.653, 11.835], [0.757, 1.27, 8.776], [10.086, 7.746, 5.362], [2.122, 8.178, 5.883], [7.723, 8.912, 9.966], [1.047, 3.792, 14.741], [7.41, 8.107, 5.451], [7.438, 3.297, 8.464], [5.619, 2.572, 10.087], [5.612, 6.641, 6.698], [3.727, 3.926, 11.862], [2.821, 6.331, 12.296], [5.364, 5.053, 6.658], [8.872, 4.016, 10.701], [3.994, 2.41, 12.415], [6.166, 9.104, 7.522], [8.04, 3.655, 6.987], [2.872, 2.159, 13.56], [0.379, 5.084, 9.581], [8.857, 7.993, 9.267], [9.86, 1.13, 7.971], [0.471, 9.506, 10.957], [3.782, 1.303, 11.24], [0.531, 2.536, 9.792], [2.357, 2.89, 5.464], [10.207, 8.387, 10.046], [6.421, 9.064, 10.89], [6.804, 4.389, 6.177], [10.483, 3.849, 10.55], [1.598, 4.3, 7.474], [5.182, 8.422, 9.974], [5.981, 8.136, 6.214], [6.182, 0.128, 11.23], [1.528, 5.65, 5.263], [5.149, 1.074, 10.394], [9.491, 1.085, 6.384], [6.095, 3.804, 9.214], [8.904, 10.156, 5.932], [3.611, 9.394, 7.71], [0.962, 7.053, 5.944], [8.002, 6.068, 12.091], [3.264, 8.342, 13.874], [8.518, 6.425, 9.515], [1.056, 0.037, 9.816], [6.471, 5.005, 10.226], [4.206, 9.048, 14.961], [3.787, 5.18, 12.872], [8.875, 8.168, 7.658], [4.966, 9.235, 8.601], [0.256, 5.11, 7.977], [5.456, 2.273, 13.044], [10.431, 4.058, 13.576], [3.306, 9.262, 6.11], [2.125, 7.636, 12.979], [4.996, 0.321, 9.005], [8.444, 2.309, 6.164], [2.617, 6.629, 24.675], [2.6, 0.59, 21.092], [2.613, 1.379, 24.678], [6.508, 8.304, 12.292], [6.115, 9.069, 24.733], [9.336, 2.867, 13.902], [4.362, 1.419, 22.723], [2.7, 7.908, 19.853], [9.616, 5.258, 23.203], [4.365, 2.672, 24.308], [0.866, 7.921, 24.305], [8.54, 4.111, 15.608], [7.864, 7.922, 24.305], [0.895, 0.044, 19.059], [9.743, 4.179, 19.448], [9.656, 0.07, 21.015], [7.864, 1.422, 22.723], [0.865, 2.671, 24.306], [0.728, 1.386, 20.609], [2.616, 9.069, 24.737], [9.391, 2.569, 20.596], [0.867, 4.143, 22.917], [0.861, 1.42, 22.721], [2.616, 3.82, 24.735], [9.614, 6.626, 24.675], [7.862, 6.671, 22.72], [2.267, 0.92, 16.754], [9.629, 9.474, 18.867], [6.113, 6.628, 24.675], [9.615, 3.817, 24.728], [9.944, 5.342, 21.068], [2.618, 0.008, 23.208], [0.916, 6.683, 20.569], [6.115, 1.379, 24.678], [6.115, 5.258, 23.204], [0.912, 5.474, 18.929], [5.858, 5.428, 21.123], [7.86, 1.059, 20.517], [4.465, 1.296, 20.579], [7.865, 9.394, 22.917], [6.115, 0.008, 23.208], [9.616, 9.066, 24.729], [6.116, 3.82, 24.732], [6.081, 4.272, 19.53], [4.363, 6.669, 22.718], [6.076, 0.24, 21.174], [2.856, 3.877, 17.072], [7.925, 4.805, 19.141], [1.15, 8.482, 17.464], [4.365, 4.142, 22.918], [4.365, 7.92, 24.305], [4.016, 3.085, 19.88], [6.442, 2.388, 20.043], [7.866, 2.672, 24.306], [6.007, 1.333, 14.75], [2.663, 4.342, 19.051], [4.365, 9.392, 22.919], [1.193, 2.969, 19.497], [7.076, 8.862, 16.426], [4.38, 6.804, 20.589], [9.617, 0.007, 23.206], [0.869, 9.394, 22.919], [2.616, 5.257, 23.205], [7.865, 4.144, 22.916], [4.524, 2.475, 15.718], [1.044, 7.006, 14.021], [2.65, 5.475, 21.028], [10.155, 8.009, 19.96], [5.679, 8.257, 14.977], [9.615, 1.375, 24.678], [0.864, 6.668, 22.721], [5.741, 8.218, 20.337], [0.892, 0.987, 14.272], [6.889, 6.841, 13.674], [4.613, 6.286, 16.252], [4.907, 4.517, 16.07], [3.557, 4.647, 14.396], [8.224, 7.932, 14.75], [9.608, 0.598, 14.027], [2.616, 9.479, 18.205], [5.968, 3.846, 17.53], [9.306, 3.147, 17.349], [6.578, 8.646, 19.372], [9.16, 1.743, 17.335], [0.039, 9.147, 14.916], [9.758, 5.939, 16.577], [4.389, 5.56, 18.976], [4.438, 0.061, 14.543], [2.333, 2.335, 15.49], [10.293, 7.475, 15.67], [3.671, 8.919, 16.493], [9.408, 1.108, 16.147], [7.034, 2.977, 15.309], [7.063, 5.534, 15.295], [6.363, 8.186, 18.099], [8.838, 1.032, 18.469], [6.609, 0.176, 16.334], [9.508, 5.272, 14.137], [7.648, 9.548, 19.561], [4.054, 0.055, 18.919], [9.0, 8.669, 17.131]]}, "structure_after_r2SCAN": {"cell_angstrom": [10.5, 10.5, 30.0], "elements": "O O O O Si O O Si O O O Si O O Si O O Si O O O O O O O O O O Si O Si O Si O O Si O Si O O O O Si O Si O O Si O O Si Si Si O O Si O O O O O Si Si O Si Si O Si Si Si O O O O O O O O O O Hf Hf Hf Hf Hf O Hf O O Hf Hf O O O O O O O O Hf O O O Hf Hf O Hf O O Hf Hf O Hf O O Hf O O O O O O Hf O O Hf Hf Hf O O Hf Hf Hf O Hf O O O O O O O O O O U O U O O U U O O B B O O O O U U O O O O O O O O O O O", "tags": "01000010101100001000110010110110011101110110101010101000111111100011011021212121222121112212122222112212122111122221211112211211211122221111122111111111111111111111111111111", "positions_angstrom": [[1.927, 1.31, 7.659], [7.639, 0.293, 13.866], [3.949, 4.829, 5.888], [0.362, 1.265, 5.538], [1.901, 1.433, 6.026], [4.692, 8.739, 5.404], [5.129, 6.069, 12.559], [2.369, 4.428, 6.018], [9.895, 10.371, 11.952], [0.579, 6.617, 7.462], [0.538, 4.018, 12.084], [7.954, 5.393, 10.682], [9.398, 4.539, 7.239], [5.057, 4.369, 8.089], [8.849, 8.543, 6.084], [2.846, 0.21, 5.512], [1.399, 8.706, 11.88], [0.757, 1.27, 8.776], [10.086, 7.746, 5.362], [2.122, 8.178, 5.883], [7.705, 9.015, 9.903], [1.063, 3.677, 14.748], [7.41, 8.107, 5.451], [7.438, 3.297, 8.464], [5.632, 2.586, 10.082], [5.612, 6.641, 6.698], [3.686, 3.999, 11.658], [2.591, 6.345, 12.155], [5.364, 5.053, 6.658], [8.865, 4.043, 10.72], [3.931, 2.494, 12.245], [6.166, 9.104, 7.522], [8.04, 3.655, 6.987], [2.746, 2.275, 13.341], [0.366, 5.1, 9.582], [8.817, 8.028, 9.261], [9.86, 1.13, 7.971], [0.38, 9.558, 10.932], [3.711, 1.351, 11.104], [0.514, 2.549, 9.788], [2.357, 2.89, 5.464], [10.169, 8.422, 10.019], [6.426, 9.135, 10.854], [6.804, 4.389, 6.177], [10.474, 3.864, 10.555], [1.598, 4.3, 7.474], [5.178, 8.444, 9.991], [5.981, 8.136, 6.214], [6.114, 0.167, 11.243], [1.528, 5.65, 5.263], [5.124, 1.1, 10.346], [9.491, 1.085, 6.384], [6.1, 3.814, 9.205], [8.904, 10.156, 5.932], [3.611, 9.394, 7.71], [0.962, 7.053, 5.944], [7.902, 6.019, 12.171], [3.266, 8.408, 13.654], [8.473, 6.481, 9.597], [1.049, 0.054, 9.824], [6.461, 5.01, 10.219], [4.008, 9.164, 14.859], [3.682, 5.264, 12.661], [8.875, 8.168, 7.658], [4.966, 9.235, 8.601], [0.256, 5.11, 7.977], [5.36, 2.29, 12.922], [10.468, 4.024, 13.606], [3.306, 9.262, 6.11], [2.032, 7.661, 12.931], [5.039, 0.327, 8.967], [8.444, 2.309, 6.164], [2.455, 6.506, 24.477], [2.432, 0.452, 20.868], [2.451, 1.257, 24.48], [6.626, 8.402, 12.265], [5.952, 8.946, 24.536], [9.325, 2.872, 13.878], [4.2, 1.296, 22.526], [2.555, 7.812, 19.672], [9.453, 5.135, 23.006], [4.203, 2.55, 24.11], [0.704, 7.798, 24.108], [8.409, 4.13, 15.548], [7.702, 7.799, 24.107], [0.726, 0.005, 18.855], [9.568, 4.069, 19.276], [9.489, -0.04, 20.796], [7.702, 1.299, 22.525], [0.703, 2.548, 24.108], [0.546, 1.301, 20.447], [2.453, 8.947, 24.539], [9.221, 2.475, 20.443], [0.704, 4.02, 22.72], [0.699, 1.298, 22.524], [2.453, 3.698, 24.537], [9.451, 6.503, 24.478], [7.7, 6.548, 22.523], [2.145, 0.93, 16.73], [9.484, 9.387, 18.736], [5.951, 6.505, 24.478], [9.453, 3.694, 24.531], [9.764, 5.244, 20.872], [2.455, -0.115, 23.011], [0.736, 6.572, 20.394], [5.952, 1.256, 24.48], [5.952, 5.135, 23.007], [0.729, 5.375, 18.754], [5.676, 5.272, 20.881], [7.682, 0.956, 20.339], [4.305, 1.18, 20.395], [7.702, 9.272, 22.72], [5.953, -0.115, 23.01], [9.453, 8.943, 24.531], [5.953, 3.697, 24.534], [5.926, 4.125, 19.292], [4.2, 6.546, 22.521], [5.907, 0.118, 20.969], [2.718, 3.855, 16.941], [7.754, 4.682, 18.898], [0.928, 8.409, 17.383], [4.202, 4.02, 22.72], [4.202, 7.797, 24.108], [3.856, 2.976, 19.687], [6.261, 2.247, 19.791], [7.703, 2.55, 24.108], [5.882, 1.407, 14.673], [2.455, 4.213, 18.916], [4.203, 9.27, 22.721], [1.01, 2.864, 19.318], [6.947, 8.993, 16.295], [4.242, 6.664, 20.402], [9.454, -0.115, 23.008], [0.706, 9.271, 22.721], [2.453, 5.134, 23.007], [7.702, 4.021, 22.719], [4.45, 2.635, 15.54], [1.103, 7.031, 14.127], [2.508, 5.365, 20.796], [10.0, 7.927, 19.831], [5.515, 8.461, 14.872], [9.453, 1.253, 24.48], [0.702, 6.546, 22.523], [5.573, 8.074, 20.082], [0.819, 0.887, 14.198], [6.63, 6.873, 13.587], [4.003, 6.526, 16.024], [4.586, 4.841, 16.184], [3.634, 4.748, 14.187], [8.003, 7.788, 14.71], [9.505, 0.602, 13.954], [2.421, 9.407, 18.122], [5.855, 3.874, 17.235], [9.187, 3.051, 17.184], [6.396, 8.545, 19.125], [9.033, 1.654, 17.201], [-0.248, 9.041, 14.73], [9.431, 5.955, 16.581], [4.253, 5.448, 18.664], [4.079, 0.247, 14.582], [2.439, 2.15, 15.308], [10.107, 7.386, 15.574], [3.343, 8.966, 16.325], [9.309, 0.955, 16.051], [7.127, 2.814, 15.183], [6.722, 5.449, 15.101], [6.159, 8.119, 17.831], [8.688, 0.96, 18.331], [6.334, 0.268, 16.308], [9.568, 5.27, 14.181], [7.465, 9.434, 19.32], [3.939, -0.084, 18.736], [8.844, 8.654, 16.97]]}, "run_times": ["melt and quench of 2 cells with the learned potential PET-MAD, 64 runs (173 atoms): 2,401 to 6,276 s each on 4 vCPUs (AMD EPYC, Intel Xeon).", "r²SCAN relaxation, 126 runs (173 atoms): 574 to 7,458 s each on 16 vCPUs (AMD EPYC, Intel Xeon).", "HSE06 single point, 4 runs (173 atoms): 693 to 2,666 s each on 16 vCPUs (AMD EPYC, Intel Xeon)."]}